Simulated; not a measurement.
{"formula": "Re2Al", "space_group": "I4/mmm", "property": "relaxed structure and formation energy", "method": {"name": "r²SCAN", "program": "our DFT code", "known_error": "On alloys and other crystals with few anions or none in our tests, it missed measured formation enthalpies by 0.05 eV per atom and volumes by 1.5% on average. Its competing phases and elements may have used one too. Put on one zero, their energies agreed within 0.13 meV per atom in nine of ten, but about one magnetic run in fifty ended in another state."}, "notes": ["A learned potential took the relaxation's first steps, and DFT finished it. No distortion of lower symmetry was looked for, except any that an order of spins or orbitals brings, so the crystal may be unstable against one.", "The values with spin–orbit coupling rest on a further run, with no atom moved. All the others leave it out. In our tests on six compounds, our DFT code and VASP differed by 0.01 eV per atom on average in the coupling's effect on the formation energy.", "The hull is built from a list of measured and predicted phases of these elements, in the same method. Most of those were relaxed by a learned potential and then loosely by DFT, which in a few left the potential's cell as it was.", "In our tests the cohesive energies of 22 transition metals missed by 0.4 eV per atom on average, and a compound carries its elements' errors in proportion.", "The states at the Fermi level are averaged over about 0.1 eV.", "The formation energy is relative to hcp Re and fcc Al.", "Our list of phases has no other structure of this formula, so none was compared."], "values": {"formation_energy_eV_per_atom": -0.306, "energy_above_hull_meV_per_atom": 0, "cohesive_energy_eV_per_atom": 6.53, "band_gap_eV": 0.0, "states_at_fermi_level_per_eV_per_atom": 0.46, "unenhanced_sommerfeld_coefficient_mJ_per_K2_per_mol_of_atoms": 1.08, "density_g_per_cm3": 15.57, "volume_Å3_per_atom": 14.2, "magnetic_order": "none", "formation_energy_with_spin_orbit_eV_per_atom": -0.268, "band_gap_with_spin_orbit_eV": 0.0, "states_at_fermi_level_with_spin_orbit_per_eV_per_atom": 0.47, "dimensions_of_bonding": 3, "is_polar": false, "nearest_neighbours_Å": {"Re–Re": 2.61, "Re–Al": 2.66}, "neighbours": {"Re": "9 Re (4 at 2.61, 4 at 2.98 and 1 at 3.24 Å) and 4 Al at 2.66 Å [1 more Al at 3.16 Å]", "Al": "8 Re at 2.66 Å and 4 Al at 2.98 Å"}, "lowest_mixture_of_other_formulas": [{"formula": "ReAl", "space_group": "P4/nmm", "share_of_atoms": 0.667, "formation_energy_eV_per_atom": -0.359, "structure_is_from": "the Materials Project"}, {"formula": "Re", "share_of_atoms": 0.333}], "energy_above_that_mixture_meV_per_atom": -67}, "structure": {"cell": {"a": 2.984, "c": 9.564}, "sites": [["Re", "4e", 0, 0, 0.3307], ["Al", "2a", 0, 0, 0]], "relaxed_in": "r²SCAN", "before_relaxation": {"source": "a calculated one from the Materials Project", "space_group": "I4/mmm", "cell": {"a": 2.994, "c": 9.54}, "sites": [["Re", "4e", 0, 0, 0.331], ["Al", "2a", 0, 0, 0]]}}, "notes_on_the_results": {"notes": ["The relaxed crystal is itself among the listed phases, one from the Materials Project, and the Materials Project or the COD lists a sample in its space group.", "No lower state came from starting with parallel spins."]}, "run_times": {"relaxation_and_ground_state": ["Our DFT code, r²SCAN single point, 4 runs (3 atoms): from 4 s (800 k-points, light settings) to 7 s (800 k-points, spin-polarised, light settings) on 4 vCPUs (AMD EPYC), summing to 22 s.", "Our DFT code, r²SCAN relaxation (3 atoms, 972 k-points, 5 steps): 9 s on 4 vCPUs (AMD EPYC).", "Our DFT code, r²SCAN relaxation (3 atoms, 6,561 k-points, 6 steps): 9 s on 16 vCPUs (AMD EPYC).", "Our DFT code, r²SCAN single point with band energies (3 atoms, 1,125 k-points, bands at 544 k-points): 8 s on 4 vCPUs (AMD EPYC).", "Our DFT code, r²SCAN single point with density of states (3 atoms, 4,000 k-points): 11 s on 4 vCPUs (AMD EPYC).", "Our DFT code, r²SCAN+SOC single point with density of states (3 atoms, 4,000 k-points): 11 s on 16 vCPUs (AMD EPYC).", "Together these used 8.7 vCPU-minutes."]}}